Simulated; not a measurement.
{"material": "amorphous SiO₂/largely crystalline HfO₂ with an oxide layer of 75% Sr and 25% Zr", "family": "dipole layers between amorphous silica and largely crystalline hafnia", "design": {"dopant": "Sr", "codopant": "Zr", "share": 25}, "added_cations_1e14_per_cm2": {"Sr": 5.44, "Zr": 1.81}, "method": "Learned potentials made this structure. NEP89 quenched the two films, and PET-MAD relaxed them, and then, with every mass set to 25 u, melted the middle of the stack at 5000 K, held it at 3200 K for 4.5 ps, cooled it to 1400 K in 9 ps and then to 100 K, and relaxed it. r²SCAN at 500 eV (PAW, Γ point, dipole correction) then relaxed it for up to 12 steps, towards 0.12 eV/Å. Atoms tagged 0 stayed where the potentials put them, and those tagged 2 moved as one body. The undoped stacks' and crystalline oxides' values were calculated beforehand in the DFT code, with the same PAW files. A threshold shift is the vacuum step of a blank, which is the same stack with a layer of HfO₂, less this stack's.", "check_against_measurements": "This method missed its check: for six elements, differences between mean shifts were 0.32 V off, where 0.25 was allowed and predicting no change gives 0.44. That supports a large change's direction, and not its size. The other quantities are unchecked. Measured with Sr alone, in other stacks: the most negative of five caps of unknown dose (Kirsch et al., Applied Physics Letters, 2008), whose shifts were 0.25 to 0.6 V in size (Sivasubramani et al., VLSI Symposium 2007). No measured shift was compared for Zr.", "limits": "There is no silicon channel, gate metal or fixed charge, and the layer was put at the interface by hand. The potentials have no explicit long-range electrostatics. PET-MAD's energies favour large dipoles more than r²SCAN's do, so it probably exaggerates differences between layers. The slab's free faces can set its gap. The melt's height is fixed by an assumed volume for each oxide, which the added thickness mostly repeats.", "note": "This is one small glass. Its step scatters from glass to glass by 0.6 to 1.2 V, depending on the layer, so only the mean of many is a prediction. A state's shares are as the DFT code divides it among the atoms, and another division would give other shares.", "zero_of_the_shifts": "The blank only adds HfO₂ to HfO₂, which should shift nothing, yet its vacuum step lies 0.26 ± 0.05 V from that of the stack with no layer, for an unknown cause. So the zero of these shifts is unsure by about that much, and those from the blank were mostly more negative than the measured ones.", "threshold_shift_of_all_cells_V": {"mean": -1.057, "standard_error": 0.075, "cells": 128, "mean_from_the_stack_with_no_layer": -0.793}, "r2SCAN": {"vacuum_step_hafnia_less_silica_eV": -0.585, "slab_gap_eV": 3.844, "highest_filled_state_shares": {"O": 0.94, "Si": 0.0, "Hf": 0.05, "Zr": 0.0, "Sr": 0.01}, "lowest_empty_state_shares": {"O": 0.39, "Si": 0.0, "Hf": 0.6, "Zr": 0.0, "Sr": 0.0}, "threshold_shift_V": -1.321, "largest_force_left_eV_per_angstrom": 0.814, "dopants": {"Sr": {"effective_coordination_number": 4.87, "oxygen_bond_angstrom": 2.506, "share_of_its_oxygens_on_Si": 0.42, "share_of_its_oxygens_on_Hf": 0.58}, "Zr": {"effective_coordination_number": 4.28, "oxygen_bond_angstrom": 2.01, "share_of_its_oxygens_on_Si": 0.5, "share_of_its_oxygens_on_Hf": 0.25}}, "Si_O_Si_bridges": 43, "oxygens_on_one_Si": 10, "O_O_bonds": 0}, "structure_from_the_learned_potentials": {"cell_angstrom": [10.5, 10.5, 29.0], "elements": "O O O O O Si O Si O O O O Si O Si O Si O Si O O O O Si O Si Si Si O Si O O O Si O Si Si O Si Si O O Si O O Si O Si O O O O O O O Si Si O O O O Si O O O O O O Si O O Si O Hf O O O O Hf Hf O O Hf O O Hf O O Hf O Hf O O O O O Hf O Hf O O O O O O O Hf O O O Hf Hf Hf O O Hf O Hf Hf O O O Hf Hf Hf O O O O O O Hf Hf Hf O O Hf O O O O O O Hf O O Zr O O Sr O Sr Sr Zr O Sr O O Sr Sr O O", "tags": "000101110101011001100000000101101110000000101101110011000101111110111101122221211211221121212222121122221221211221121212221111222112111211111212111111111111111111", "positions_angstrom": [[1.98, 3.914, 7.858], [7.871, 2.614, 7.976], [5.545, 5.747, 6.48], [5.083, 7.973, 10.265], [4.013, 0.08, 5.9], [0.525, 1.248, 11.976], [4.169, 5.435, 10.337], [0.789, 5.587, 11.598], [9.98, 6.447, 5.098], [5.627, 0.953, 10.218], [4.756, 4.007, 8.248], [5.968, 3.588, 10.589], [0.583, 4.335, 8.588], [7.195, 9.54, 9.742], [4.219, 1.309, 10.977], [0.914, 9.46, 8.838], [7.845, 2.907, 6.361], [0.214, 10.245, 12.446], [1.952, 0.23, 9.493], [8.814, 4.104, 5.84], [8.344, 1.584, 5.526], [6.611, 7.559, 8.157], [1.002, 4.284, 5.444], [5.262, 9.753, 6.516], [1.362, 9.98, 6.324], [8.335, 0.04, 6.048], [10.143, 5.045, 5.939], [7.123, 0.499, 10.542], [5.351, 8.254, 5.893], [5.052, 6.578, 11.11], [1.615, 2.036, 12.872], [2.798, 0.661, 8.152], [0.403, 7.126, 11.623], [7.679, 9.72, 13.312], [10.226, 4.748, 12.508], [9.176, 7.733, 5.737], [5.084, 4.227, 6.678], [10.095, 8.07, 7.034], [2.203, 3.553, 6.27], [0.196, 9.522, 7.389], [6.27, 3.27, 6.11], [4.989, 9.603, 8.103], [9.236, 3.556, 12.977], [9.394, 0.018, 7.303], [8.35, 1.411, 10.023], [4.57, 3.938, 9.837], [2.123, 1.965, 5.965], [3.154, 6.328, 13.519], [6.287, 10.102, 14.123], [6.602, 6.02, 11.178], [6.756, 10.362, 6.387], [8.835, 9.25, 5.119], [3.169, 0.089, 10.581], [8.699, 9.981, 14.589], [10.26, 2.956, 8.76], [2.582, 0.539, 6.552], [6.294, 7.138, 6.61], [3.626, 2.699, 10.302], [7.734, 7.048, 5.929], [4.362, 6.876, 12.534], [8.389, 4.19, 10.05], [7.184, 4.501, 11.113], [6.058, 8.393, 16.221], [2.178, 5.349, 12.512], [0.873, 1.109, 10.335], [10.331, 5.324, 7.541], [4.574, 1.514, 12.513], [0.878, 4.998, 10.053], [8.743, 2.792, 9.284], [7.722, 3.983, 12.53], [3.7, 4.014, 5.862], [5.924, 8.697, 9.098], [6.854, 2.725, 18.086], [1.802, 7.263, 22.374], [5.299, 0.58, 23.902], [0.051, 0.894, 22.075], [5.298, 3.387, 23.84], [10.06, 4.38, 17.863], [8.802, 2.013, 22.369], [7.884, 3.376, 16.168], [1.8, 7.421, 20.306], [1.799, 0.58, 23.897], [3.46, 3.644, 19.81], [5.33, 2.201, 20.237], [5.303, 8.64, 23.848], [5.302, 7.264, 22.378], [6.771, 10.447, 18.781], [5.177, 4.739, 19.435], [3.552, 9.929, 23.473], [3.382, 7.504, 17.853], [0.053, 9.931, 23.471], [5.624, 0.696, 16.37], [3.551, 0.895, 22.082], [8.802, 5.828, 23.899], [5.297, 5.827, 23.901], [7.055, 8.672, 21.896], [2.051, 0.903, 18.368], [0.051, 6.147, 22.079], [8.77, 0.8, 18.555], [9.068, 9.873, 19.952], [1.8, 5.827, 23.895], [3.551, 6.147, 22.079], [1.798, 3.387, 23.834], [7.051, 6.148, 22.086], [3.629, 2.002, 14.993], [3.545, 3.417, 21.884], [0.049, 4.676, 23.464], [1.361, 3.642, 15.475], [0.051, 8.667, 21.893], [7.674, 5.194, 16.929], [0.02, 3.44, 19.581], [3.547, 4.677, 23.465], [5.3, 2.013, 22.372], [8.731, 2.215, 20.157], [8.854, 7.37, 20.287], [7.052, 9.93, 23.477], [3.932, 10.294, 18.628], [1.8, 2.012, 22.366], [7.224, 8.674, 19.774], [1.804, 8.638, 23.843], [8.8, 3.389, 23.838], [0.046, 3.418, 21.881], [0.083, 8.457, 19.718], [7.278, 9.865, 16.193], [3.405, 8.477, 19.56], [8.454, 1.488, 16.583], [7.049, 3.421, 21.886], [7.051, 0.898, 22.088], [8.803, 8.639, 23.851], [10.455, 7.209, 18.114], [3.561, 2.431, 18.172], [7.049, 4.678, 23.47], [6.875, 3.712, 19.838], [5.3, 1.281, 18.304], [8.859, 9.602, 17.387], [8.806, 0.581, 23.899], [8.837, 6.056, 18.394], [1.84, 0.201, 16.584], [7.239, 7.297, 18.409], [5.293, 7.942, 20.187], [1.842, 2.206, 20.234], [3.56, 8.671, 21.892], [8.608, 4.744, 19.897], [8.802, 7.266, 22.379], [1.575, 9.772, 19.4], [9.189, 3.355, 14.572], [5.39, 1.529, 14.394], [7.529, 0.307, 12.076], [8.205, 8.369, 12.655], [5.497, 6.304, 17.226], [2.391, 7.496, 14.312], [1.584, 5.599, 17.135], [3.707, 9.19, 16.016], [2.572, 3.416, 14.1], [0.126, 1.734, 18.331], [0.037, 8.287, 13.806], [1.817, 4.602, 19.34], [9.696, 2.213, 12.178], [9.536, 8.786, 10.673], [0.1, 1.351, 15.405], [3.688, 5.167, 14.52], [6.379, 3.106, 14.98]]}, "structure_after_r2SCAN": {"cell_angstrom": [10.5, 10.5, 29.0], "elements": "O O O O O Si O Si O O O O Si O Si O Si O Si O O O O Si O Si Si Si O Si O O O Si O Si Si O Si Si O O Si O O Si O Si O O O O O O O Si Si O O O O Si O O O O O O Si O O Si O Hf O O O O Hf Hf O O Hf O O Hf O O Hf O Hf O O O O O Hf O Hf O O O O O O O Hf O O O Hf Hf Hf O O Hf O Hf Hf O O O Hf Hf Hf O O O O O O Hf Hf Hf O O Hf O O O O O O Hf O O Zr O O Sr O Sr Sr Zr O Sr O O Sr Sr O O", "tags": "000101110101011001100000000101101110000000101101110011000101111110111101122221211211221121212222121122221221211221121212221111222112111211111212111111111111111111", "positions_angstrom": [[1.98, 3.914, 7.858], [7.871, 2.614, 7.976], [5.545, 5.747, 6.48], [5.136, 7.926, 10.248], [4.013, 0.08, 5.9], [0.48, 0.957, 11.923], [4.195, 5.401, 10.274], [0.805, 5.384, 11.66], [9.98, 6.447, 5.098], [5.596, 0.894, 10.129], [4.756, 4.007, 8.248], [5.944, 3.449, 10.592], [0.583, 4.335, 8.588], [7.24, 9.601, 9.55], [4.2, 1.247, 10.867], [0.914, 9.46, 8.838], [7.845, 2.907, 6.361], [0.198, 9.915, 12.268], [1.945, 0.188, 9.471], [8.814, 4.104, 5.84], [8.344, 1.584, 5.526], [6.611, 7.559, 8.157], [1.002, 4.284, 5.444], [5.262, 9.753, 6.516], [1.362, 9.98, 6.324], [8.335, 0.04, 6.048], [10.143, 5.045, 5.939], [7.099, 0.449, 10.485], [5.351, 8.254, 5.893], [5.093, 6.521, 11.082], [1.613, 1.644, 12.859], [2.798, 0.661, 8.152], [0.388, 6.896, 11.926], [7.176, 9.106, 12.794], [10.29, 4.397, 12.432], [9.176, 7.733, 5.737], [5.084, 4.227, 6.678], [10.095, 8.07, 7.034], [2.203, 3.553, 6.27], [0.196, 9.522, 7.389], [6.27, 3.27, 6.11], [4.989, 9.603, 8.103], [9.296, 3.241, 12.946], [9.394, 0.018, 7.303], [8.306, 1.425, 10.05], [4.575, 3.889, 9.83], [2.123, 1.965, 5.965], [3.266, 5.899, 13.362], [5.686, 9.332, 13.462], [6.545, 5.804, 11.268], [6.756, 10.362, 6.387], [8.835, 9.25, 5.119], [3.167, 0.005, 10.528], [8.269, 8.999, 14.015], [10.26, 2.956, 8.76], [2.582, 0.539, 6.552], [6.294, 7.138, 6.61], [3.59, 2.653, 10.233], [7.734, 7.048, 5.929], [4.3, 6.789, 12.456], [8.367, 4.151, 10.079], [7.165, 4.328, 11.181], [6.283, 7.292, 15.64], [2.272, 5.005, 12.351], [0.874, 1.054, 10.303], [10.331, 5.324, 7.541], [4.473, 1.514, 12.423], [0.827, 5.043, 10.03], [8.742, 2.774, 9.292], [7.776, 3.743, 12.55], [3.7, 4.014, 5.862], [5.95, 8.7, 9.091], [7.344, 1.225, 17.835], [2.067, 5.983, 21.989], [5.564, -0.7, 23.517], [0.316, -0.387, 21.69], [5.563, 2.107, 23.455], [10.192, 3.066, 17.457], [9.067, 0.732, 21.984], [8.188, 2.264, 15.984], [2.079, 6.153, 19.886], [2.064, -0.7, 23.512], [3.709, 2.405, 19.428], [5.623, 0.941, 19.869], [5.568, 7.36, 23.463], [5.568, 5.984, 21.994], [7.041, 9.136, 18.222], [5.458, 3.434, 19.052], [3.817, 8.648, 23.088], [3.751, 6.388, 17.469], [0.318, 8.65, 23.086], [5.833, -0.318, 16.011], [3.816, -0.386, 21.697], [9.067, 4.547, 23.514], [5.562, 4.546, 23.517], [7.32, 7.392, 21.512], [2.321, -0.334, 18.062], [0.316, 4.866, 21.695], [9.016, -0.312, 18.069], [9.339, 8.647, 19.39], [2.065, 4.546, 23.51], [3.816, 4.867, 21.694], [2.063, 2.107, 23.45], [7.316, 4.868, 21.702], [3.758, 1.523, 14.874], [3.81, 2.136, 21.5], [0.314, 3.396, 23.079], [1.828, 3.391, 15.09], [0.316, 7.387, 21.509], [7.58, 3.79, 17.151], [0.251, 2.23, 19.265], [3.812, 3.397, 23.081], [5.565, 0.732, 21.988], [9.014, 0.958, 19.809], [9.064, 6.134, 19.908], [7.318, 8.65, 23.093], [4.207, 9.072, 18.308], [2.065, 0.732, 21.981], [7.472, 7.483, 19.378], [2.07, 7.358, 23.458], [9.065, 2.108, 23.453], [0.311, 2.138, 21.496], [0.336, 7.25, 19.385], [7.461, 8.755, 15.86], [3.701, 7.255, 19.221], [9.016, 0.463, 16.088], [7.314, 2.141, 21.502], [7.316, -0.383, 21.703], [9.068, 7.359, 23.466], [10.579, 6.063, 17.766], [3.825, 1.179, 17.812], [7.314, 3.397, 23.086], [7.187, 2.45, 19.461], [5.554, 0.053, 17.995], [9.185, 8.533, 16.769], [9.071, -0.699, 23.514], [9.012, 4.869, 18.168], [2.066, -0.769, 16.185], [7.539, 6.262, 17.895], [5.576, 6.695, 19.813], [2.178, 0.927, 19.868], [3.825, 7.39, 21.507], [8.949, 3.515, 19.657], [9.068, 5.986, 21.994], [1.845, 8.494, 18.985], [9.412, 2.95, 14.522], [5.425, 0.798, 14.173], [7.297, 0.119, 12.046], [7.569, 8.047, 11.725], [5.713, 5.192, 16.588], [2.457, 6.87, 14.331], [1.926, 4.841, 16.957], [4.017, 8.222, 15.6], [2.984, 2.938, 13.708], [0.426, 0.546, 18.047], [0.362, 8.309, 14.083], [2.038, 3.341, 18.973], [9.656, 1.894, 12.126], [9.579, 8.353, 10.615], [0.806, 1.298, 15.561], [4.093, 4.712, 14.082], [6.667, 2.14, 14.768]]}, "run_times": ["melt and quench of 2 cells with the learned potential PET-MAD, 64 runs (162 atoms): 3,407 to 6,170 s each on 4 vCPUs (AMD EPYC).", "r²SCAN relaxation, 128 runs (162 atoms): 111 to 1,262 s each on 16 vCPUs (AMD EPYC, Intel Xeon).", "HSE06 single point, 4 runs (162 atoms): 439 to 702 s each on 16 vCPUs (AMD EPYC)."]}